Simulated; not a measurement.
{"formula": "Ba3Y(BO3)3", "space_group": "R-3", "property": "surface energy and band edges", "of": {"face": "(1 0 -1 1)", "termination": "half a plane of YO2, with 2 O at 0.48 Å beneath it as cut"}, "method": {"name": "r²SCAN on a slab, with HSE06 for the band edges that are marked so", "program": "dft", "known_error": "In our tests on ten faces, ionisation energies were on average 0.4 eV off in HSE06 and 0.8 in r²SCAN, and up to 1.1 and 1.7 too low (MgO), and seven faces' affinities 0.3 and 0.4 eV off on average, and up to 0.9 and 1.2; the surface energy is untested."}, "notes": ["The band edges are the crystal's own, and leave out the face's states in the gap.", "The cut leaves half of one plane on each side, and a face that ends in a whole plane can have very different values.", "The cut breaks 20.5 Ba–O (2.77 to 2.93 Å), 3.2 Y–O (2.24 Å) and 1.6 B–O (1.39 Å) bonds per nm², for the two new faces together.", "The slab is bare and stoichiometric. A learned potential (PET-OMat) chose its cut and starting positions, from which r²SCAN relaxed it, with its middle held. A reconstruction may have been missed.", "The remaining notes are on the crystal's structure and ground state.", "The gap in r²SCAN is typically 20 to 30% too narrow, by our tests."], "caution": "Some of these results are doubtful; see the notes after them.", "structure": {"cell": {"a": 12.906, "c": 9.58}, "sites": [["Ba", "18f", 0.04, 0.4687, 0.3088], ["Y", "3a", 0, 0, 0], ["Y", "3b", 0, 0, 0.5], ["B", "18f", 0.0573, 0.1936, 0.2357], ["O", "18f", 0.0081, 0.2595, 0.1882], ["O", "18f", 0.0396, 0.8825, 0.1455], ["O", "18f", 0.0524, 0.1662, 0.3766]], "relaxed_in": "r²SCAN", "starting_structure": "a calculated one from the Materials Cloud three-dimensional crystals database, as copied in the data set Massive Atomic Diversity", "slab": {"atoms": 192, "thickness_A": 21.8, "surface_cell": {"a": 8.11, "b": 16.07, "gamma": 103.6}}}, "values": {"surface_energy_J_per_m2": 1.19, "ionisation_energy_eV": 6.07, "electron_affinity_eV": 0.66, "ionisation_energy_hse06_eV": 6.88, "electron_affinity_hse06_eV": 0.41, "gap_at_face_eV": 3.33, "filled_surface_states_above_valence_top_eV": 0.91, "empty_surface_states_below_conduction_bottom_eV": 1.17, "tensile_surface_stress_averaged_over_directions_N_per_m": 0.1, "outer_atoms_move_out_from_slab_middle_A": {"O": {"least": -0.17, "greatest": 0.55}, "Y": -0.04}}, "ground_state": {"method": "r²SCAN", "program": "dft", "energy_above_hull_meV_per_atom": 6, "magnetic_order": "none"}, "notes_on_the_results": {"notes": ["Relaxing moves O atoms by up to 2.1 Å, so the values are of a face that has rearranged, and may no longer end as it was cut.", "The face's states suggest that broken B–O bonds are left dangling, and a face that rebonds can have a far lower energy and other band edges.", "Another cut of this face, which the learned potential puts about as low or lower, wasn't calculated to the end or failed a check.", "The remaining notes are on the crystal's structure and ground state.", "The crystal lies 6 meV per atom above another structure of this formula, one from the Materials Project in space group P6_3cm."]}, "run_times": {"this_property": ["The learned potential PET-OMat, first guess at the structure, which DFT may not use (32 atoms): 9 s on 4 vCPUs (AMD EPYC).", "The learned potential PET-OMat, screening and relaxations of candidate slabs, 4 runs: from 4.7 min (at most 128 atoms, 1 face) to 18 min (at most 128 atoms, 13 faces) on 16 vCPUs (AMD EPYC), summing to 40 min.", "r²SCAN relaxation in a fixed cell (64 atoms, 4 k-points, cell with vacuum, 6 steps): 57 s on 4 vCPUs (AMD EPYC 9R45).", "r²SCAN relaxation in a fixed cell, 5 runs (cell with vacuum): from 37 s (96 atoms, 4 k-points, 5 steps) to 2.4 min (192 atoms, 2 k-points, 8 steps) on 16 vCPUs (AMD EPYC), summing to 7.3 min.", "r²SCAN single point, 4 runs: from 18 s (32 atoms, 30 k-points) to 69 s (64 atoms, 9 k-points, cell with vacuum) on 4 vCPUs, summing to 2.4 min.", "r²SCAN single point, 12 runs: from 18 s (64 atoms, 4 k-points, cell with vacuum) to 3.3 min (96 atoms, 49 k-points, cell with vacuum) on 16 vCPUs (AMD EPYC), summing to 13 min.", "r²SCAN single point with band energies, 3 runs (cell with vacuum): from 74 s (96 atoms, 9 k-points, bands at 17 k-points) to 6.4 min (192 atoms, 6 k-points, bands at 17 k-points) on 16 vCPUs (AMD EPYC), summing to 11 min.", "r²SCAN single point with band energies (32 atoms, 3×3×3 k-mesh, bands at 1 k-point): 12 s on 4 vCPUs (AMD EPYC).", "HSE06 single point with band energies (32 atoms, 3×3×3 k-mesh, bands at 1 k-point): 28 s on 16 vCPUs (AMD EPYC).", "HSE06 single point, 3 runs (cell with vacuum): from 84 s (64 atoms, 4 k-points) to 3.7 min (128 atoms, 2 k-points) on 16 vCPUs (AMD EPYC), summing to 7.0 min.", "Together these used 21 vCPU-hours.", "These runs were for 4 cuts of its faces together."]}}